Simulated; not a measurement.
{"formula": "CaMn4S8", "space_group": "R-3m", "property": "relaxed structure and formation energy", "method": {"name": "r²SCAN", "program": "dft", "known_error": "On magnetic metals in our tests, it missed measured formation enthalpies by 0.08 eV per atom and volumes by 2% on average. Its competing phases and elements may have used any of our builds. Put on one zero, their energies agreed within 0.13 meV per atom in nine of ten, but about one magnetic run in fifty ended in another state."}, "notes": ["A learned potential took the relaxation's first steps, and DFT finished it. No distortion of lower symmetry was looked for, except any that an order of spins or orbitals brings, so the crystal may be unstable against one.", "The hull is built from a list of measured and predicted phases of these elements, in the same method. Most of those were relaxed by a learned potential and then loosely by DFT, which in a few left the potential's cell as it was.", "In our tests the cohesive energies of 22 transition metals missed by 0.4 eV per atom on average, and a compound carries its elements' errors in proportion.", "The states at the Fermi level are averaged over about 0.1 eV.", "A label such as Mn1 counts that element's sites, in the structure's order.", "The formation energy is relative to fcc Ca, antiferromagnetic δ-Mn (lower in r²SCAN than its usual form) and orthorhombic S₈.", "The relaxed crystal is itself among the listed phases, one from the Materials Project.", "Without a U, r²SCAN can turn an insulating sulfide or selenide with moments into a metal, as r²SCAN did GaV₄S₈ in our tests, though most such metals had no gap in HSE06 either.", "r²SCAN can give a metal moments that are too large, or that the real one lacks, and can choose the wrong order."], "caution": "Some of these results are doubtful; see the notes after them.", "values": {"formation_energy_eV_per_atom": -0.994, "energy_above_hull_meV_per_atom": 98, "cohesive_energy_eV_per_atom": 3.97, "band_gap_eV": 0.0, "states_at_fermi_level_per_eV_per_atom": 0.31, "unenhanced_sommerfeld_coefficient_mJ_per_K2_per_mol_of_atoms": 0.72, "density_g_per_cm3": 3.23, "volume_Å3_per_atom": 20.43, "magnetic_order": "ferrimagnetic", "kind_of_order_is_decided_in_this_method": true, "net_moment_μB_per_formula_unit": 4.33, "dimensions_of_bonding": 3, "is_polar": false, "nearest_neighbours_Å": {"Mn–S": 2.39, "Ca–S": 2.65}, "neighbours": {"Ca": "6 S at 2.65 Å [CaS₆ octahedron, angles 84 to 96°]", "Mn1": "6 S at 2.47 Å [MnS₆ octahedron, angles 81 to 99°]", "Mn2": "6 S (4 at 2.39 and 2 at 2.42 Å) [MnS₆ octahedron, angles 84 to 96°]", "S1": "3 Mn at 2.42 Å", "S2": "3 Mn (2 at 2.39 and 1 at 2.47 Å) and 1 Ca at 2.65 Å"}, "shortest_distances_of_other_pairs_Å": {"Ca–Mn": 3.58, "Mn–Mn": 3.58}, "lowest_mixture_of_other_formulas": [{"formula": "MnS2", "space_group": "P-3m1", "share_of_atoms": 0.692, "formation_energy_eV_per_atom": -0.782, "structure_is_by_analogy": true}, {"formula": "CaS", "space_group": "Fm-3m", "share_of_atoms": 0.154, "formation_energy_eV_per_atom": -2.461, "structure_is_from": "the Materials Project"}, {"formula": "MnS", "space_group": "F-43m", "share_of_atoms": 0.154, "formation_energy_eV_per_atom": -1.12, "structure_is_from": "the Materials Project"}], "energy_above_that_mixture_meV_per_atom": 98}, "structure": {"cell": {"a": 7.157, "c": 17.964}, "sites": [["Ca", "3a", 0, 0, 0], ["Mn", "3b", 0, 0, 0.5], ["Mn", "9e", 0.5, 0, 0], ["S", "6c", 0, 0, 0.2634], ["S", "18h", 0.1495, 0.8505, 0.5912]], "relaxed_in": "r²SCAN", "before_relaxation": {"source": "a calculated one from the Materials Project", "space_group": "R-3m", "cell": {"a": 7.08, "c": 16.991}, "sites": [["Ca", "3a", 0, 0, 0], ["Mn", "3b", 0, 0, 0.5], ["Mn", "9e", 0.5, 0, 0], ["S", "6c", 0, 0, 0.2608], ["S", "18h", 0.1478, 0.8522, 0.5844]]}}, "notes_on_the_results": {"notes": ["Through its 6 S, Ca shares edges with 6 Mn, and corners with 6 Mn. Through its 6 S, Mn1 shares edges with 6 Mn, and corners with 6 Ca. Through its 6 S, Mn2 shares edges with 2 Ca and 6 Mn.", "Another structure of this formula, one from the Materials Project in space group R-3m too but with its atoms arranged differently, lies 55 meV per atom below the crystal. That structure has a formation energy of −1.049 eV per atom and 21.5 Å³ per atom, and is listed with 13 atoms in its primitive cell. On its own mesh of k-points, that structure's gap is zero in r²SCAN (a full calculation may find another magnetic order, and a gap that differs by about 1 eV).", "The MnS in the mixture lies 45 meV per atom below its usual form, which is in space group Fm-3m (COD 9008675).", "The Mn ions lie on a symmetry axis and, by a rough count from the net moment, may have their d level partly filled, and no run started from a Jahn–Teller distortion that alternates from ion to ion. So r²SCAN could have missed a gap that needs such a distortion, or an order of the orbitals or charges."]}, "run_times": {"relaxation_and_ground_state": ["The learned potential PET-OMat, first guess at the structure, which DFT may not use (13 atoms): 7 s on 4 vCPUs (Intel Xeon).", "r²SCAN single point (13 atoms, 50 k-points, spin-polarised): 13 s on 4 vCPUs (Intel Xeon).", "r²SCAN single point, 10 runs (spin-polarised): from 4 s (13 atoms, 6×6×6 k-mesh, light settings) to 46 s (26 atoms, 108 k-points, light settings) on 16 vCPUs, summing to 3.5 min.", "r²SCAN relaxation, 4 runs (spin-polarised): from 13 s (13 atoms, 243 k-points, 10 steps) to 22 s (13 atoms, 196 k-points, 5 steps) on 16 vCPUs, summing to 63 s.", "r²SCAN single point with band energies, 3 runs (13 atoms, 7×7×7 k-mesh, spin-polarised): from 8 s (bands at 37 k-points) to 35 s (bands at 101 k-points) on 16 vCPUs, summing to 62 s.", "Together these used 91 vCPU-minutes."]}}